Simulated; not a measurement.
{"formula": "C4H7CdIN2OS2", "space_group": "P2_1/c", "property": "band gap under pressure", "method": {"name": "r²SCAN+rVV10, from cells of slightly less and more volume with the shape and atoms relaxed, at 0 K", "program": "dft", "known_error": "In our tests of r²SCAN on nine mostly stiff crystals without moments, the gap's dE/d ln V was on average 1.0 eV from the measured one and its dE/dP 7 meV per GPa, though a soft crystal's error per GPa can be many times that."}, "notes": ["Its molecules, chains or layers are only weakly bound to one another, so the modulus, and any slope per GPa, is rough.", "The slopes leave out spin–orbit coupling, which can change them.", "The remaining notes are on the crystal's structure and ground state.", "The gap in r²SCAN+rVV10 is typically 20 to 30% too narrow, by our tests.", "With spin–orbit coupling a gap in r²SCAN+rVV10 is usually too narrow, so it needn't be nearer the real one than the gap without."], "caution": "Some of these results are doubtful; see the notes after them.", "values": {"gap_slope_with_pressure_meV_per_GPa": null, "gap_slope_with_log_volume_eV": null, "least_direct_gap_slope_with_log_volume_eV": 0.52, "hydrostatic_bulk_modulus_GPa": 14.1}, "structure": {"cell": {"a": 4.149, "b": 19.892, "c": 12.145, "beta": 97.46}, "sites": [["Cd", "4e", 0.2418, 0.1217, 0.3648], ["C", "4e", 0.0649, 0.6132, 0.5849], ["C", "4e", 0.1967, 0.1994, 0.8202], ["C", "4e", 0.2183, 0.5466, 0.6178], ["C", "4e", 0.2222, 0.5446, 0.9203], ["O", "4e", 0.0873, 0.1372, 0.821], ["N", "4e", 0.2102, 0.0111, 0.3898], ["N", "4e", 0.3322, 0.2132, 0.7303], ["H", "4e", 0.0392, 0.5106, 0.6401], ["H", "4e", 0.1244, 0.1094, 0.9864], ["H", "4e", 0.3347, 0.1778, 0.6705], ["H", "4e", 0.241, 0.6508, 0.5656], ["H", "4e", 0.3257, 0.5264, 0.5473], ["H", "4e", 0.4299, 0.2409, 0.2189], ["H", "4e", 0.4097, 0.5516, 0.6878], ["S", "4e", 0.1672, 0.2463, 0.4262], ["S", "4e", 0.2372, 0.6231, 0.9617], ["I", "4e", 0.3327, 0.6227, 0.3062]], "relaxed_in": "r²SCAN+rVV10", "starting_structure": "a measured one from the Crystallography Open Database"}, "ground_state": {"method": "r²SCAN+rVV10", "program": "dft", "energy_above_hull_meV_per_atom": 207, "band_gap_eV": 3.7, "band_gap_with_spin_orbit_eV": 3.6, "magnetic_order": "none"}, "notes_on_the_results": {"notes": ["With 2% less and more volume (steps of 0.02 in ln V), and the shape and atoms relaxed, the pressure changes by +0.31 and −0.26 GPa, which is a bulk modulus of 14.1 GPa. Each 1% of volume changes a by 0.34%, b by 0.25% and c by 0.39%, and the angles too.", "The r²SCAN+rVV10 gap changes by −29 meV when squeezed and by +13 meV when stretched. Those make no single slope, as the bottom of the conduction bands moves to another k-point when stretched. The squeezed side alone gives a dE/d ln V of 1.45 eV and the stretched side 0.67, and neither counts as a result.", "The least direct gap changes by −11 meV when squeezed and by +10 meV when stretched, so its dE/d ln V is 0.52 eV and its dE/dP is −36.5 meV per GPa.", "A slope of under 1 eV in the volume is within the method's error, so even its sign is unsure.", "The remaining notes are on the crystal's structure and ground state.", "The crystal's relaxation moved far from the starting structure.", "Its volume ends 5% smaller than in the measured structure from which it began. The calculation leaves out thermal and zero-point expansion.", "The ground state's band edges weren't searched for again with spin–orbit coupling, so its gap with that may be too wide."]}, "run_times": {"this_property": ["r²SCAN+rVV10 relaxation in a fixed cell, 9 runs (72 atoms, 42 k-points): from 47 s (5 steps) to 3.8 min (10 steps) on 16 vCPUs, summing to 21 min.", "r²SCAN+rVV10 single point with band energies, 3 runs (72 atoms, 10 k-points): from 26 s (bands at 29 k-points) to 51 s (bands at 30 k-points) on 16 vCPUs (Intel Xeon), summing to 1.8 min.", "Together these used 6.1 vCPU-hours."]}}